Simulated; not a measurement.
{"formula": "BaHgSe2", "space_group": "Pmc2_1", "property": "an insulator's optical gap, which is its quasiparticle gap less the exciton's binding", "method": {"name": "G₀W₀ with the Wannier–Mott model, starting from the crystal as relaxed in r²SCAN+rVV10", "program": "dft", "as_run": ["Optical gap by G₀W₀, with the Wannier–Mott model in place of the Bethe–Salpeter equation, in the DFT code, from r²SCAN's states on its structure from r²SCAN+rVV10. Spin–orbit coupling, phonons and the ions' screening are left out."], "by_quantity": ["optical gap: G₀W₀ and the Wannier–Mott model, for the lowest exciton, which may be dark or indirect; with the binding by the Wannier–Mott model"], "in_general": "The lowest singlet exciton's binding energy is taken off G₀W₀'s gap from r²SCAN, which copper can make 1 eV too low. Spin–orbit coupling, phonons and the ions' screening are left out. The result missed 45 measured optical gaps above 3 eV by 0.4 eV on average, against HSE06's 0.8. It was 0.3 eV too high in d⁰ and f⁰ oxides under 5 eV, probably partly because our basis is incomplete, and averaged 0.3 too low above 5 eV. The DFT code calculates the quasiparticle levels and solves the equation. Our own scripts extrapolate both in k-points and basis, subtract the binding from the gap, and use the Wannier–Mott formula for an exciton that is too wide.", "caveats": ["No parameter was fitted to measurement, but r²SCAN is G₀W₀'s usual start here because it came nearest to measured gaps in tests, which may have included this crystal."]}, "notes": ["Optical gap by G₀W₀, with the Wannier–Mott model in place of the Bethe–Salpeter equation, in the DFT code, from r²SCAN's states on its structure from r²SCAN+rVV10. Spin–orbit coupling, phonons and the ions' screening are left out."], "caution": "Some of these results are doubtful; see the notes after them.", "values": {"optical_gap_by_G₀W₀_and_the_Wannier–Mott_model_in_eV": "1.79 (with the binding by the Wannier–Mott model)", "energy_of_the_lowest_direct_exciton_by_G₀W₀_and_the_Wannier–Mott_model_in_eV": 1.83, "excess_of_the_least_direct_gap_over_the_band_gap_by_G₀W₀_before_the_exciton_in_eV": 0.04, "binding_energy_of_the_exciton_that_the_optical_gap_counts_in_eV": "0.08 (by the Wannier–Mott model)", "band_gap_by_G₀W₀_before_the_exciton_in_eV": 1.87, "is_found_to_have_a_dark_or_weak_lowest_exciton_with_no_bright_line_within_0.4_eV_(counted_as_no_if_its_brightness_isn't_calculated)": false}, "structure": {"cell": {"a": 4.374, "b": 14.906, "c": 7.608}, "sites": [["Ba", "2a", 0, 0.1012, 0], ["Ba", "2a", 0, 0.3916, 0.3201], ["Hg", "2b", 0.5, 0.1433, 0.5066], ["Hg", "2b", 0.5, 0.3515, 0.8395], ["Se", "2a", 0, 0.2263, 0.621], ["Se", "2b", 0.5, 0.0164, 0.2755], ["Se", "2b", 0.5, 0.2603, 0.1116], ["Se", "2b", 0.5, 0.4701, 0.6113]], "relaxed_in": "r²SCAN+rVV10", "starting_structure": "a measured one from the Crystallography Open Database"}, "notes_on_the_results": {"notes": ["Band gap by G₀W₀: 1.87 eV, indirect, from Γ to the zone-boundary point k = (0, 0.5, 0). At their nearest, the two edges' k-points lie 0.21 Å⁻¹ apart. The least direct gap is 1.91 eV, at the zone-boundary point k = (0, 0.5, 0). Here k is in the reciprocal axes of the conventional cell.", "The exciton is too wide for the equation's k-meshes, so its binding there isn't settled. The Wannier–Mott model stands in, with r²SCAN's masses and an electronic permittivity of 7.03 by perturbation theory. It gives a binding energy of 0.08 eV. The exciton's brightness isn't calculated.", "Optical gap: 1.79 eV, with a numerical error of about 0.08 eV. The binding energy is taken off the band gap, which lies a little under the least direct one.", "Spin–orbit coupling narrows r²SCAN's gap by 0.08 eV, which isn't included."], "on_the_method": {"caveats": ["The exciton is too wide for the equation's k-meshes, so its binding there isn't settled. The Wannier–Mott model stands in, with r²SCAN's masses and an electronic permittivity of 7.03 by perturbation theory. It gives a binding energy of 0.08 eV."], "uncertainty_of_the_calculation": {"optical gap": "0.08 eV"}}}, "run_times": {"this_calculation": ["G₀W₀@r²SCAN quasiparticle energies with their ground state, 3 runs (16 atoms): from 33 s (2 k-points, 1,251 bands, 100 eV screening cutoff) to 3.4 min (6 k-points, 1,251 bands, 100 eV screening cutoff) on 4 vCPUs, summing to 5.1 min.", "G₀W₀@r²SCAN quasiparticle energies with their ground state, 2 runs (16 atoms): 62 s (2 k-points, 2,512 bands, 165 eV screening cutoff) and 2.8 min (18 k-points, 1,251 bands, 100 eV screening cutoff) on 16 vCPUs (Intel Xeon).", "G₀W₀@r²SCAN quasiparticle energies with their ground state (16 atoms, 2 k-points, 4,847 bands, 260 eV screening cutoff): 55 s on 60 vCPUs (AMD EPYC).", "r²SCAN+rVV10 single point with band energies (16 atoms, 24 k-points, bands at 7 k-points): 18 s on 4 vCPUs (AMD EPYC).", "r²SCAN single point, 2 runs (16 atoms): 19 s (24 k-points) and 53 s (80 k-points) on 4 vCPUs (AMD EPYC).", "r²SCAN single point with band energies, 3 runs (16 atoms): from 17 s (80 k-points, bands at 12 k-points) to 37 s (80 k-points, bands at 53 k-points) on 16 vCPUs, summing to 76 s.", "r²SCAN single point with band energies, 4 runs (16 atoms): from 17 s (24 k-points, bands at 2 k-points) to 35 s (80 k-points, bands at 1 k-point) on 4 vCPUs (AMD EPYC), summing to 1.7 min.", "r²SCAN DFPT permittivity and Born charges with their ground state (16 atoms, 135 k-points, 960-point k-mesh for the field's response in a reduced basis): 8.8 min on 32 vCPUs (AMD EPYC).", "BSE@r²SCAN singlet and triplet excitons with their ground state and RPA screening, 3 runs (16 atoms, 12 valence and 3 conduction bands, 398 empty bands in the screening, 50 eV screening cutoff): from 4.6 min (30 k-points) to 11 min (48 k-points) on 16 vCPUs, summing to 23 min.", "r²SCAN+SOC single point with band energies (16 atoms, 24 k-points, with a search for the band edges over many further k-points): 49 s on 16 vCPUs (Intel Xeon).", "Together these used 14 vCPU-hours."]}}